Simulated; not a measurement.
{"formula": "TiAl3", "space_group": "I4/mmm", "property": "Bader charges", "method": {"name": "r²SCAN, with Bader's analysis of the density", "program": "our DFT code", "known_error": "In our tests on over 100 crystals, our DFT code's and VASP's mean charges of an element differed by 0.01 e in the median, and by about 0.3 e at most, in perchlorates, where our DFT code's match a calculation with all the electrons."}, "notes": ["Sites are numbered by element in the order of the structure's list, and are given only where an element's atoms differ by 0.05 e or more.", "A Bader charge is not an oxidation state: in a salt it's usually smaller, and in an alloy it also counts how the atoms share the space.", "Our own script averages the atoms' charges, and gives any maximum of the density on a bond between two like atoms of a non-metal or metalloid to those atoms.", "Electrons between the atoms, as in an electride, count as an atom's unless the density has a maximum there.", "The remaining notes are on the crystal's structure and ground state.", "A crystal with this formula and space group has been made, but this one began from another, predicted structure, and needn't have the same arrangement of atoms."], "structure": {"cell": {"a": 3.876, "c": 16.557}, "sites": [["Ti", "4e", 0, 0, 0.1192], ["Al", "4c", 0, 0.5, 0], ["Al", "4d", 0, 0.5, 0.25], ["Al", "4e", 0, 0, 0.375]], "relaxed_in": "r²SCAN", "starting_structure": "a calculated one from the Alexandria database"}, "values": {"mean_charges_e": {"Ti": 0.89, "Al": -0.3}, "charges_of_unlike_sites_e": {"Al1": -0.38, "Al2": -0.25, "Al3": -0.26}, "mean_basin_volumes_Å3": {"Ti": 12.2, "Al": 16.7}}, "ground_state": {"method": "r²SCAN", "program": "our DFT code", "energy_above_hull_meV_per_atom": 0, "magnetic_order": "none"}, "run_times": {"this_property": ["Our DFT code, r²SCAN single point with Bader charges (8 atoms, 675 k-points): 11 s on 4 vCPUs (AMD EPYC)."]}}